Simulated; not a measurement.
{"formula": "Sc2CrAl3", "space_group": "R-3m", "property": "magnetocrystalline anisotropy and orbital moments", "method": {"name": "r²SCAN with spin–orbit coupling, in the projected form, by second variation, summed by tetrahedra", "program": "dft", "known_error": "On 20 ferromagnetic metals in our tests, given their measured structures and orders, it had the measured easy direction for 16 and the anisotropy constant within a factor of two for 10, but another order can reverse its sign. r²SCAN has no unique form for spins that can tilt. On 60 random magnets with small cells, in the DFT code but with smearing, older PAW data and coarser k-meshes, the spin–orbit part in its multicollinear form, which we trust less, differed from the projected form's by a median of 21%, and had the other sign for 6. In the projected form, second variation came within 10% of self-consistent runs for 56 of the 58 of those that had both."}, "notes": ["In the calculated order, spins are opposed in all of the Cr–Cr pairs at 5.29 Å and in none at 5.40 Å. The real crystal's pattern can be another.", "The anisotropy is for 0 K, and includes the dipolar energy. We haven't tested the orbital moments against measurements.", "The remaining notes are on the crystal's structure and ground state.", "r²SCAN can give a metal moments that are too large, or that the real one lacks, and can choose the wrong order."], "caution": "Some of these results are doubtful; see the notes after them.", "values": {"anisotropy_constant_MJ_per_m3": 0.026, "anisotropy_energy_meV_per_magnetic_atom": 0.017, "easy_axis": "c", "direction_is_clear_of_the_k_point_error": true, "orbital_moments_μB": {"spins along c": {"Sc": -0.003, "Cr": -0.013}, "spins along a": {"Sc": -0.003, "Cr": -0.011}}}, "structure": {"cell": {"a": 5.397, "c": 12.809}, "sites": [["Sc", "6c", 0, 0, 0.374], ["Cr", "3a", 0, 0, 0], ["Al", "9d", 0.5, 0, 0.5]], "relaxed_in": "r²SCAN", "starting_structure": "a calculated one from the Alexandria database"}, "ground_state": {"method": "r²SCAN", "program": "dft", "energy_above_hull_meV_per_atom": 0, "magnetic_order": "antiferromagnetic"}, "notes_on_the_results": {"notes": ["Spin–orbit coupling is added to the collinear state by second variation. In r²SCAN the spin moments within atomic spheres are Sc ±0.35, Cr ±3.18 μB. The magnetic atoms are taken to be those of Cr.", "The easy axis is c. Spins at right angles to it, along a, cost 0.0172 meV per magnetic atom more, so K = 0.0255 MJ/m³, to within about 0.0020 from the k-points and how they are summed.", "In meV per magnetic atom, the energy along a less that along c is made of +0.0055 from spin–orbit coupling in second variation with smearing, +0.0026 from removing the smearing and +0.0091 from the dipolar fields between the atoms (without a sample's shape). Half the change in each element's spin–orbit energy is Sc +0.0088, Cr −0.0122, Al +0.0085. That splits what two elements cause together equally between them, and would add up to the first part if second order were exact.", "Orbital moments are means over a site's atoms, projected on orthogonalised (Löwdin) atomic orbitals, in second variation, and positive where parallel to the atom's spin.", "The elements' parts nearly cancel, so second variation may be far off a self-consistent result.", "The dipolar part is summed over the spin density of the run without spin–orbit coupling. It leaves out each atom's field on itself, taking an atom to be all the points that lie nearest to it. With touching spheres as the atoms, it would be +0.0035 meV per magnetic atom, in place of +0.0091.", "In its projected form, r²SCAN sees the spin density only along the direction that is being tested, so a tilt of the spins away from that direction has no exchange field.", "The finest k-mesh has 1,568 points. The directions' energies are summed on it by tetrahedra, which have no smearing but converge more slowly with the k-mesh. The density, the spin and orbital moments and the elements' shares have a Gaussian smearing of 0.1 eV. The PAW data and the cutoff, of 528 eV, are the defaults of the DFT code."]}, "run_times": {"this_property": ["r²SCAN single point (12 atoms, 196 k-points, spin-polarised): 12 s on 4 vCPUs (Intel Xeon).", "NumPy and SciPy, dipolar sum over the spin density: 4 s on 4 vCPUs (Intel Xeon).", "r²SCAN single point with force-theorem magnetic anisotropy, continued from the converged state (12 atoms, 196 k-points, 1,568-point k-mesh for the non-self-consistent bands, spin-polarised): 2.4 min on 4 vCPUs (Intel Xeon).", "Together these used 10 vCPU-minutes."]}}